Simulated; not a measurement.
{"formula": "C8H10Br2MnN4O2", "space_group": "C2/c", "property": "lattice thermal conductivity", "of": {"temperature_K": 600}, "method": {"name": "the phonons' Boltzmann equation with three-phonon, four-phonon and isotope scattering but none by spins, and wave-like tunnelling between branches, on forces from r²SCAN+rVV10", "program": "The DFT code, phono3py 4.13 and FourPhonon 1.3, with our own scripts for the force constants", "known_error": "In our tests near 300 K, some in PBEsol, crystals that were too anharmonic for this method or had imaginary modes came out at 0.3 to 4 times the measured value."}, "notes": ["The forces are those of the antiferromagnetic state that was calculated, at 0 K. Heat that the spins carry is left out, and so is their scattering of phonons. That scattering would lower the lattice's part, above all where the spins are disordered. In our test at 300 K, MnF₂, MnO and MnTe, and NiO and Fe₂O₃ with a U, came out at 0.7 to 1.4 times their measured conductivities, but Cr₂O₃ at 3.4 times.", "Wavevectors q are in the reciprocal axes of the conventional cell.", "The remaining notes are on the crystal's structure and ground state.", "Without a U, the gap in r²SCAN+rVV10 of a compound with moments on an open d shell can be several times too narrow.", "r²SCAN+rVV10 can choose the wrong magnetic order, or give one to a crystal that really has none."], "caution": "Some of these results are doubtful; see the notes after them.", "structure": {"cell": {"a": 17.732, "b": 8.111, "c": 10.029, "beta": 123.63}, "sites": [["Mn", "4e", 0, 0.2083, 0.25], ["C", "8f", 0.044, 0.0356, 0.0242], ["C", "8f", 0.1607, 0.209, 0.1869], ["C", "8f", 0.1618, 0.0445, 0.9936], ["C", "8f", 0.2051, 0.1594, 0.1155], ["O", "8f", 0.0779, 0.2575, 0.7104], ["N", "8f", 0.0807, 0.0167, 0.4469], ["N", "8f", 0.0805, 0.146, 0.143], ["H", "8f", 0.0742, 0.3382, 0.7781], ["H", "8f", 0.0806, 0.3246, 0.6327], ["H", "8f", 0.1892, 0.2994, 0.2826], ["H", "8f", 0.1924, -0.0006, 0.9324], ["H", "8f", 0.2286, 0.2924, 0.8453], ["Br", "8f", 0.1172, 0.4244, 0.4526]], "relaxed_in": "r²SCAN+rVV10", "starting_structure": "a measured one from the Crystallography Open Database"}, "values": {"conductivity_W_per_m_K": null}, "ground_state": {"method": "r²SCAN+rVV10", "program": "dft", "energy_above_hull_meV_per_atom": 198, "magnetic_order": "antiferromagnetic"}, "notes_on_the_results": {"notes": ["The conductivity isn't settled, since at 600 K the calculated widths of its phonons are on average 64.4% of their frequencies, counting none as over 100%, and we trust this perturbation theory only up to 8%. Without four-phonon scattering, whose calculated rates are unsure once they are so high, the mean width would be 9.0%. The fitted force constants give no imaginary phonon.", "Much of the heat would pass by tunnelling between modes, which this method overestimates in a crystal of weakly bound layers, chains or molecules. The solution itself came to 2.26 W/(m K), as a mean over directions. That and the figures below may be far off, and count as no values. In our tests, crystals that were too anharmonic mostly came out at 0.4 to 0.9 times their measured conductivities, but CuI at 4 times. The force constants were fitted to the forces in 70 randomly displaced supercells, with Born charges found by perturbation theory with PBEsol+U, on the crystal as relaxed in that, with a U of 3.9 eV on Mn.", "By direction, the solution came to 2.62 W/(m K) along a, 1.90 along b and 3.33 along c, and its principal values are 1.39, 1.90 and 3.50. The lowest lies 16° from the normal to b and c. The lowest isn't settled, since much of it is tunnelling between modes, which this method overestimates across weakly bound layers or chains. The middle principal value, 1.90, may be too high, since 99% of it is tunnelling between modes, which this method overestimates across weakly bound chains or molecules.", "The heat capacity is 2.49 MJ/(m³ K). In displacements as large as classical thermal motion's, the cubic forces are 18% of the harmonic ones. The strongest bonds set that figure, which says little of a loosely held atom. Over all the modes, most of which carry little heat, the phonons' widths are on average 64.4% of their frequencies, and would be 9.0% without four-phonon scattering. Four-phonon collisions make 76% of the scattering of those that carry the heat.", "Half of the heat is carried by phonons below 26 cm⁻¹, and nine tenths below 74, in a spectrum that reaches 3657 and whose widest gap runs from 1634 to 3160. Half is carried by free paths of over 1.1 nm, in modes that hold 0.27% of the heat capacity. Half is carried by phonons that are faster than 1.5 km/s, and half by those that live longer than 0.59 ps. These medians follow whichever modes still carry the heat, so more scattering can raise them.", "By frequency, in steps of 20 cm⁻¹ from zero, the shares of the heat are 24, 62, 2, 3, 1, 1, 1, 1, 0 and 0%, with 5% above 200. By branch, counted from the lowest at each wavevector, the first 6 carry 25, 36, 25, 1, 0 and 0%, and the other 156 together 13%.", "These are the 8 modes with the largest shares of the heat on this mesh of 90 wavevectors, each with its number of equivalent wavevectors, its frequency, speed and lifetime, and their joint share: branch 1 at q = (1/3, 0, −1/3), ×2, 18 cm⁻¹, 1.7 km/s, 1.5 ps, 7.3%; branch 2 at q = (1/3, 0, 0), ×2, 13 cm⁻¹, 1.9 km/s, 2.1 ps, 7.2%; branch 3 at q = (0, 1/5, 0), ×2, 26 cm⁻¹, 3.0 km/s, 0.59 ps, 5.9%; branch 3 at q = (1/3, 0, −1/3), ×2, 33 cm⁻¹, 1.5 km/s, 1.6 ps, 5.7%; branch 2 at q = (1/3, 0, −1/3), ×2, 21 cm⁻¹, 1.9 km/s, 0.76 ps, 4.7%; branch 3 at q = (1/3, 1/5, 0), ×4, 32 cm⁻¹, 2.3 km/s, 0.39 ps, 4.0%; branch 3 at q = (1/3, 0, 0), ×2, 25 cm⁻¹, 3.1 km/s, 0.37 ps, 3.5%; branch 1 at q = (1/3, 1/5, −1/3), ×4, 21 cm⁻¹, 1.5 km/s, 0.64 ps, 3.3%. The modes nearest Γ also stand for the longer waves that the mesh misses, so their shares, and those of the lowest frequencies, depend on the mesh. The four-phonon rates are sampled at random, so the lifetime and share of a mode that is scattered mostly that way can be far off.", "It would be 7% higher without four-phonon scattering, the same with one isotope of each element, and the same by relaxation times. Tunnelling between modes gives 99% of it, or 2.2 W/(m K), which is left out of the shares of the heat above. In grains of 100 nm, whose walls scatter every phonon, it is 2.26 W/(m K), or 100% as much. That includes 2.2 W/(m K) of tunnelling, which was calculated again with the walls' scattering added to the modes' widths. Of the heat in those grains, tunnelling aside, half is carried below 26 cm⁻¹ and nine tenths below 75, and the lowest three branches carry 86%. Tunnelling isn't calculated again for the mean values without four-phonon scattering and with one isotope of each element, but is held at 2.2 W/(m K).", "By the fitted force constants, the lowest optical mode at Γ is 40 cm⁻¹, with 83% of its kinetic energy on Br; and the lowest mode of the waves that double the cell, at the zone-boundary point q = (1, 0, 0), is 19 cm⁻¹, moving the atoms mostly along b, with 42% of its kinetic energy on Br, 20% on C, 15% on Mn and 13% on N. Under 40 cm⁻¹ the fit can be off by tens of cm⁻¹, and can hide a weak instability. A mode can be low because its atoms are heavy, so these shares needn't show which atom is held most loosely.", "At 600 K its phonons are strongly damped. Heat then also shifts their frequencies, which is left out, and can change the value by a third or more. The widths and the four-phonon share may be too high, and the conductivity too low, since the crystal has stiff bonds, with phonons up to 3657 cm⁻¹, and where such bonds swing, as in a molecular ion, this method can overstate four-phonon scattering. Hydrogen's zero-point motion is large, and its effect on the force constants is left out. In our test, r²SCAN gave LiH 1.5 times its measured conductivity, and NaH 3 times a pressed pellet's.", "In its harmonic spectrum, by frozen waves, a mode at Γ or on the zone's boundary is too soft, beside the calculation's noise, to be sure of its frequency or that it's real."]}, "run_times": {"this_property": ["Drawing of randomly displaced supercells: 10 s on 4 vCPUs (AMD EPYC).", "r²SCAN+rVV10 single point, 74 runs (spin-polarised): from 18 s (216 atoms, 2 k-points) to 3.8 min (270 atoms, 4 k-points) on 16 vCPUs (Intel Xeon), summing to 93 min.", "PBEsol+U single point (54 atoms, 24 k-points, spin-polarised): 16 s on 16 vCPUs (AMD EPYC).", "PBEsol+U relaxation, 2 runs (54 atoms, spin-polarised): 33 s (72 k-points, 2 steps) and 70 s (24 k-points, 14 steps) on 16 vCPUs (AMD EPYC).", "PBEsol+U single point with band energies, 2 runs (54 atoms, 72 k-points, spin-polarised): 38 s (bands at 10 k-points) and 1.7 min (bands at 47 k-points) on 16 vCPUs.", "PBEsol+U DFPT permittivity and Born charges with their ground state (54 atoms, 30 k-points, further k-points of its own for the field's response, spin-polarised): 3.4 min on 16 vCPUs (Intel Xeon).", "phono3py and FourPhonon, phonon Boltzmann transport with three-phonon scattering and randomly sampled four-phonon processes, after a fit of force constants to given forces (54 atoms, 90 three-phonon q-points): 44 min on 16 vCPUs (Intel Xeon).", "Together these used 39 vCPU-hours."]}}